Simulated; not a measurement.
{"formula": "Mn6Ru6Ga3Ge", "space_group": "R-3m", "property": "Bader charges", "method": {"name": "r²SCAN, with Bader's analysis of the density", "program": "our DFT code", "known_error": "In our tests on over 100 crystals, our DFT code's and VASP's mean charges of an element differed by 0.01 e in the median, and by about 0.3 e at most, in perchlorates, where our DFT code's match a calculation with all the electrons."}, "notes": ["Sites are numbered by element in the order of the structure's list, and are given only where an element's atoms differ by 0.05 e or more.", "A Bader charge is not an oxidation state: in a salt it's usually smaller, and in an alloy it also counts how the atoms share the space.", "Our own script averages the atoms' charges, and gives any maximum of the density on a bond between two like atoms of a non-metal or metalloid to those atoms.", "Electrons between the atoms, as in an electride, count as an atom's unless the density has a maximum there.", "The remaining notes are on the crystal's structure and ground state.", "r²SCAN can give a metal moments that are too large, or that the real one lacks, and can choose the wrong order.", "r²SCAN's large moments on Mn made several metals' volumes over 5% too large in our tests."], "structure": {"cell": {"a": 4.235, "c": 41.485}, "sites": [["Mn", "6c", 0, 0, 0.0627], ["Mn", "6c", 0, 0, 0.1247], ["Mn", "6c", 0, 0, 0.3739], ["Ru", "6c", 0, 0, 0.1872], ["Ru", "6c", 0, 0, 0.3116], ["Ru", "6c", 0, 0, 0.4371], ["Ga", "3a", 0, 0, 0], ["Ga", "6c", 0, 0, 0.2488], ["Ge", "3b", 0, 0, 0.5]], "relaxed_in": "r²SCAN", "starting_structure": "a calculated one, made by putting other elements into a structure from the Materials Project or the Crystallography Open Database and relaxing it with the learned potential PET-OMat"}, "values": {"mean_charges_e": {"Mn": 0.56, "Ru": -0.69, "Ga": 0.19, "Ge": 0.19}, "charges_of_unlike_sites_e": {"Mn1": 0.37, "Mn2": 0.72, "Mn3": 0.59, "Ru1": -0.53, "Ru2": -0.78, "Ru3": -0.75, "Ga1": 0.23, "Ga2": 0.17}, "mean_basin_volumes_Å3": {"Mn": 10.9, "Ru": 16.7, "Ga": 12.2, "Ge": 12.7}}, "ground_state": {"method": "r²SCAN", "program": "our DFT code", "energy_above_hull_meV_per_atom": 0, "magnetic_order": "antiferromagnetic"}, "run_times": {"this_property": ["Our DFT code, r²SCAN single point with Bader charges (32 atoms, 256 k-points, spin-polarised): 1.9 min on 16 vCPUs (Intel Xeon)."]}}